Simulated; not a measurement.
{"formula": "Si", "space_group": "Fd-3m", "property": "the elastic constants, and the bulk, shear and Young's moduli", "method": {"name": "small strains, starting from the crystal as relaxed in AM05", "program": "VASP 6.6.1", "run_in": "AM05", "as_run": ["VASP strained the relaxed crystal, in AM05."], "in_general": "The cell is strained slightly along each independent direction, its atoms are relaxed, and the elastic constants are read from the stresses, in the ground state's own method and magnetic order. The moduli are Hill's means for a dense polycrystal at 0 K. They say how a perfect crystal gives at first, and nothing of when it yields or breaks. Our DFT code, VASP or ABINIT gives the forces and stresses, and our own scripts fit the constants to them. Outside our DFT code they also relax the atoms, and they correct VASP's stress for its cutoff."}, "notes": ["VASP strained the relaxed crystal, in AM05."], "values": {"bulk_modulus_in_GPa": 92, "shear_modulus_in_GPa": 62, "Young's_modulus_in_GPa": 152}, "structure": {"origin_choice": 2, "cell": {"a": 5.439}, "sites": [["Si", "8a", 0.125, 0.125, 0.125]], "relaxed_in": "AM05", "starting_structure": "a measured one from the Crystallography Open Database"}, "notes_on_the_results": {"notes": ["Elastic constants in GPa (atoms relaxed under strains of about 1%): C₁₁ = 156, C₁₂ = 60.7, C₄₄ = 74.2.", "A polycrystal, by Hill's mean: bulk modulus 92.5 GPa, shear modulus 62.1 GPa, Young's modulus 152 GPa, Poisson's ratio 0.23."]}, "run_times": {"this_calculation": ["The learned potential PET-OMat, finite-difference Hessian to precondition DFT's relaxation, 2 runs (2 atoms): 10 to 13 s each on 4 vCPUs (AMD EPYC).", "VASP, AM05 relaxation in a fixed cell for the elastic constants, 2 runs (2 atoms, 11×11×11 k-mesh, 3 steps): 23 to 28 s each on 16 vCPUs (AMD EPYC).", "Together these used 15 vCPU-minutes."]}}